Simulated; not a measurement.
{"formula": "C12H10O2", "space_group": "P-1", "property": "band gap", "method": {"name": "HSE06, without phonons or spin–orbit coupling, but for the values that name the coupling", "program": "dft", "known_error": "In our tests on crystals of molecules or rare-gas atoms, HSE06's gap was 2 to 4.6 eV narrower than our G₀W₀'s and 3.8 narrower than one measured band gap, though 0.3 above one edge of absorption."}, "notes": ["HSE06's band edges were sought on its k-mesh, at points where the ground state's bands lie at or near their edges, and where its own levels pointed to a narrower gap. So a place that symmetry doesn't fix is usually taken from those bands, and is only rough.", "Coordinates of k are in the reciprocal axes of the conventional cell."], "values": {"band_gap_eV": 4.09, "gap_type": "indirect, but nearly direct", "valence_top_at": "near k = (0.03, −0.39, 0.14)", "conduction_bottom_at": "near k = (−0.08, 0.3, 0.18)", "least_direct_gap_eV": 4.11, "least_direct_gap_at": "zone-boundary point k = (0, 0.5, 0)", "band_gap_with_spin_orbit_eV": 4.09}, "structure": {"cell": {"a": 6.522, "b": 7.251, "c": 9.47, "alpha": 95.62, "beta": 104, "gamma": 106.39}, "sites": [["C", "2i", 0.0239, 0.1024, 0.2353], ["C", "2i", 0.019, 0.1838, 0.3739], ["C", "2i", 0.0308, 0.6811, 0.3588], ["C", "2i", 0.0481, 0.6117, 0.2105], ["C", "2i", 0.1681, 0.0208, 0.8684], ["C", "2i", 0.176, 0.3769, 0.6238], ["C", "2i", 0.1873, 0.8635, 0.5969], ["C", "2i", 0.1928, 0.5124, 0.8708], ["C", "2i", 0.2284, 0.3179, 0.4854], ["C", "2i", 0.3267, 0.4961, 0.7615], ["C", "2i", 0.3712, 0.0647, 0.8353], ["C", "2i", 0.3814, 0.9847, 0.6992], ["H", "2i", 0.1085, 0.7369, 0.1586], ["H", "2i", 0.1677, 0.5307, 0.2181], ["H", "2i", 0.1832, 0.1409, 0.2106], ["H", "2i", 0.1615, 0.0854, 0.9747], ["H", "2i", 0.2072, 0.666, 0.8997], ["H", "2i", 0.2635, 0.4641, 0.972], ["H", "2i", 0.3015, 0.4446, 0.4389], ["H", "2i", 0.3561, 0.2447, 0.5078], ["H", "2i", 0.4641, 0.9837, 0.3311], ["H", "2i", 0.5205, 0.1619, 0.9153], ["O", "2i", 0.215, 0.7945, 0.4622], ["O", "2i", 0.4712, 0.4269, 0.212]], "relaxed_in": "r²SCAN+rVV10", "starting_structure": "a measured one from the Crystallography Open Database"}, "ground_state": {"method": "r²SCAN+rVV10", "program": "dft", "energy_above_hull_meV_per_atom": 189, "band_gap_eV": 3.26, "magnetic_order": "none"}, "notes_on_the_results": {"notes": ["At their nearest, the two edges' k-points lie 0.22 Å⁻¹ apart.", "Spin–orbit coupling doesn't change the gap in r²SCAN on this structure, and so is taken not to change HSE06's.", "The remaining notes are on the crystal's structure and ground state.", "Its volume ends 7% smaller than in the measured structure from which it began. The calculation leaves out thermal and zero-point expansion."]}, "run_times": {"this_property": ["HSE06 single point with band energies (48 atoms, 18 k-points, bands at 9 k-points): 24 s on 16 vCPUs (AMD EPYC).", "r²SCAN single point, 2 runs (48 atoms): 7 s (24 k-points) and 9 s (96 k-points) on 16 vCPUs (AMD EPYC).", "r²SCAN single point with band energies, 3 runs (48 atoms, 24 k-points): from 9 s (bands at 30 k-points) to 19 s (bands at 117 k-points) on 16 vCPUs (AMD EPYC), summing to 40 s.", "r²SCAN+SOC single point with band energies (48 atoms, 24 k-points, with a search for the band edges over many further k-points): 33 s on 16 vCPUs (Intel Xeon).", "Together these used 30 vCPU-minutes.", "Of these, the runs added for a study of the band edges with spin–orbit coupling (methods run: r²SCAN, r²SCAN+SOC) used 24 vCPU-minutes.", "A calculation may also rest on runs that weren't added for it."]}}